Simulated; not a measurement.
{"formula": "Ba4AlGe3", "space_group": "Pmm2", "property": "magnetic moments under pressure", "method": {"name": "r²SCAN, from cells of slightly less and more volume with the shape and atoms relaxed, at 0 K", "program": "dft", "known_error": "In our tests of r²SCAN on three strongly magnetic metals, the net moment's fall with pressure was within 12% of the measured one in two of them, but three times too small in YFe₂, and in 29 crystals whose d ln m/d ln V was 1 or more, another meta-GGA found no magnetic order in half, and typically differed by a factor of two in the rest."}, "caution": "The crystal's structure or ground state is in some doubt; see the notes after the results.", "structure": {"cell": {"a": 4.347, "b": 5.09, "c": 12.365}, "sites": [["Ba", "1a", 0, 0, 0], ["Ba", "1b", 0, 0.5, 0.4833], ["Ba", "1c", 0.5, 0, 0.2649], ["Ba", "1d", 0.5, 0.5, 0.7707], ["Al", "1a", 0, 0, 0.6827], ["Ge", "1b", 0, 0.5, 0.1942], ["Ge", "1c", 0.5, 0, 0.5625], ["Ge", "1d", 0.5, 0.5, 0.0699]], "relaxed_in": "r²SCAN", "starting_structure": "a calculated one from the Alexandria database"}, "values": {"log_moment_slope_with_log_volume": -0.69, "hydrostatic_bulk_modulus_GPa": 29.9}, "ground_state": {"method": "r²SCAN", "program": "dft", "energy_above_hull_meV_per_atom": 33, "magnetic_order": "ferromagnetic", "kind_of_order_is_decided_in_this_method": false}, "notes_on_the_results": {"notes": ["With 2% less and more volume (steps of 0.02 in ln V), and the shape and atoms relaxed, in the same magnetic order, the pressure changes by +0.63 and −0.57 GPa, which is a bulk modulus of 29.9 GPa. Each 1% of volume changes a by 0.32%, b by 0.23% and c by 0.45%.", "The integral of the spin density's size, which is 0.10 μB per atom, changes by +1.18% when squeezed and by −1.56% when stretched, so d ln m/d ln V is −0.69. The net moment changes by +0.011 and −0.014 μB per formula unit.", "The remaining notes are on the crystal's structure and ground state.", "The magnetic order is undecided, since no order with opposed spins was tried. DFT often gives a metal weak moments that the real one lacks, so this one's may not be real."]}, "run_times": {"this_property": ["r²SCAN relaxation in a fixed cell, 8 runs (8 atoms, 324 k-points, spin-polarised): from 41 s (3 steps) to 59 s (4 steps) on 16 vCPUs (AMD EPYC), summing to 6.5 min."]}}